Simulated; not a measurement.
{"formula": "Hf3V2Ga6", "space_group": "Pmmn", "property": "magnetic ground state among collinear orders", "method": {"name": "r²SCAN", "program": "dft", "known_error": "On metals of V to Ni other than oxides and halides in our tests, it told rightly whether a magnet has a net moment or is an antiferromagnet in 82 of 96, made strong magnets' net moments 14% too large on average, and gave moments to 13 of 22 that have no magnetic order. Its competing phases and elements may have used one too. Put on one zero, their energies agreed within 0.13 meV per atom in nine of ten, but about one magnetic run in fifty ended in another state."}, "notes": ["The moments are spins alone, and a site's is that within a sphere whose radius is about 0.4 of its atom's shortest bond.", "The values with spin–orbit coupling rest on a further run, with no atom moved and the spins started along c. All the others leave it out."], "caution": "Some of these results are doubtful; see the notes after them.", "values": {"magnetic_order": "antiferromagnetic", "kind_of_order_is_decided_in_this_method": true, "net_moment_μB_per_formula_unit": 0.0, "site_moments_μB": {"V": [1.54, -1.54]}, "with_spin_orbit": {"sizes_of_spin_moments_μB": {"V": 1.55}}, "without_it_on_the_same_k_points": {"sizes_of_spin_moments_μB": {"V": 1.55}}, "list_of_orders": [{"order": "the ground state's order (spins opposed in all of the V–V pairs at 2.70 Å, none at 4.40 Å and none at 7.74 Å)", "energy_meV_per_magnetic_atom": -121}, {"order": "spins opposed in all of the V–V pairs at 2.70 Å, none at 4.40 Å and all at 7.74 Å", "energy_meV_per_magnetic_atom": -96}, {"order": "spins opposed in all of the V–V pairs at 2.70 Å, all at 4.40 Å and none at 7.74 Å", "energy_meV_per_magnetic_atom": -76}, {"order": "spins opposed in half of the V–V pairs at 2.70 Å, half at 4.40 Å and none at 7.74 Å (0.9 μB on V)", "energy_meV_per_magnetic_atom": -12.4}, {"order": "parallel spins (0.4 μB on V)", "energy_meV_per_magnetic_atom": 0}]}, "structure": {"origin_choice": 2, "cell": {"a": 5.391, "b": 8.807, "c": 7.739}, "sites": [["Hf", "2a", 0.25, 0.25, 0.224], ["Hf", "4e", 0.25, 0.5295, 0.6492], ["V", "4c", 0, 0, 0], ["Ga", "2a", 0.25, 0.25, 0.8675], ["Ga", "2b", 0.25, 0.75, 0.9286], ["Ga", "4e", 0.25, 0.559, 0.275], ["Ga", "4f", 0.0098, 0.25, 0.544]], "relaxed_in": "r²SCAN", "starting_structure": "a calculated one from the Materials Project"}, "ground_state": {"method": "r²SCAN", "program": "dft", "energy_above_hull_meV_per_atom": 6}, "notes_on_the_results": {"notes": ["By their coarse meshes of k-points, the list's energies can be several meV off.", "Spins are opposed in all of the V–V pairs at 2.70 Å. The spins form alternating (100) layers, 2.7 Å apart. Only some starts reach its moments, and DFT often gives such a metal moments that the real one lacks, so this one's may not be real.", "This is the lowest state found from 31 collinear starts. The list's distances and energies, per V, are from rougher runs with fewer k-points, on one structure close to the final one. With the two compared states relaxed and with the full k-points, this state lies 95 meV per V below the state without moments. The list leaves out further states, from −11.3 up."]}}